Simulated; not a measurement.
{"material": "amorphous Al₆₃Si₃₇ oxide", "family": "silicate glasses and oxynitrides", "design": {"base": "Al", "second": "Si", "second_percent": 37, "third": null, "third_percent": 0, "fourth": null, "fourth_percent": 0, "nitrogen": 0}, "nominal_atomic_percent": {"Al": 23.46, "O": 62.76, "Si": 13.78}, "method": "One cell of this glass, which learned potentials quenched from the melt and DFT then relaxed. One cell's values scatter about the glass's. Springs kept the hot anions from pairing. So fast a quench leaves more disorder than a real glass has, and the composition may really crystallise or unmix. VASP then calculated the cells in r²SCAN+rVV10 at one k-point, without spin. A cell counts as relaxed if no force is over 0.15 eV/Å. A learned potential proposes how the ions follow a strain or a field, and directions in which it slides are pinned. That can leave one cell's modulus a fifth too high. The moduli are Voigt's averages, an upper bound. Neighbours are counted within 1.32 times the cation's usual distance to its three nearest anions, and their means are over the cations. The mean bond length averages each kind of bond's median. The formation energy is from the elements' crystals and molecules, whose runs had their own cutoff and k-meshes, with no correction. The electrons' responses are plain r²SCAN's. The spectrum is of independent electrons on a finer mesh, with the empty bands raised by HSE06's shift. Tauc's line is fitted where α is 30,000 to 200,000 per cm, and no gap is given where it ends well below the cells' lowest transitions. The index is at 633 nm, from ε∞ in a finite field, with that spectrum's dispersion.", "check_against_measurements": {"summary": "Against measurements on dense films and bulk glasses of oxides and oxynitrides, this method's mean error, and its root-mean-square error in a change, were: density 1% low and 5% (45 cases); Young's modulus 18% low and 21% (29 cases); index 1% high and 3% (34 cases); dielectric constant κ 3% low and 37% (76 cases); Tauc gap 13% low and 23% (31 cases, and 1 with no value). Over amorphous materials of all sorts, they were 1% high and 2% for 50 bond lengths, and 1% high and 13% for 53 coordination numbers. No formation energy or thermal conductivity was compared.", "properties": {"density": {"bar": "met", "least_change_taken_as_resolved": "12%"}, "Young's modulus": {"bar": "missed, with an error in a change of 21% (23% among films), against a bar of 11% and 64% for predicting no change", "least_change_taken_as_resolved": "26%"}, "refractive index": {"bar": "missed, with an error in a change of 4.1% among films, against a bar of 3.5% and 19% for predicting no change", "least_change_taken_as_resolved": "7%"}, "dielectric constant κ": {"bar": "missed, with an error in a change of 37% (45% among films), against a bar of 15% and 90% for predicting no change", "least_change_taken_as_resolved": "57%"}, "Tauc gap": {"bar": "missed, with an error in a change of 23%, against a bar of 9% and 39% for predicting no change", "least_change_taken_as_resolved": "26%"}, "mean bond length": {"bar": "missed, with an error in a change of 2.7% among films, against a bar of 2% and 22% for predicting no change", "least_change_taken_as_resolved": "4%"}, "mean coordination number": {"bar": "missed, with an error in a change of 13% (15% among films), against a bar of 10% and 69% for predicting no change", "least_change_taken_as_resolved": "17%"}}}, "atoms_in_the_cell": {"Al": 24, "O": 64, "Si": 14}, "density_g_per_cm3": 2.856, "youngs_modulus_gpa": 129.154, "mean_coordination": 4.368, "mean_bond_length_angstrom": 1.735, "formation_energy_ev_per_atom": -3.105, "static_dielectric_constant": 6.43, "refractive_index": 1.607, "tauc_gap_ev": 6.14, "bulk_modulus_gpa": 73.605, "shear_modulus_gpa": 53.478, "electronic_dielectric_constant": 2.55, "hse06_gap_between_levels_at_gamma_ev": 5.796, "failures": [], "structure_from_the_learned_potential": {"cubic_cell_side_angstrom": 10.646, "positions_angstrom": {"Al": [[3.387, 1.434, 0.25], [0.063, 7.686, 5.106], [9.725, 3.906, 1.401], [3.509, 3.689, 5.302], [9.562, 9.475, 2.899], [7.095, 2.11, 1.474], [4.665, 5.291, 8.077], [9.384, 4.692, 5.097], [1.653, 1.091, 5.523], [6.678, 3.5, 4.237], [4.076, 4.657, 0.082], [0.607, 0.648, 0.551], [8.332, 6.276, 3.202], [4.543, 3.688, 2.573], [9.743, 6.946, 1.104], [7.851, 3.981, 7.828], [7.756, 6.514, 9.612], [1.665, 9.504, 9.531], [6.268, 10.508, 0.08], [3.036, 2.648, 7.828], [1.464, 10.128, 3.355], [2.797, 7.178, 8.826], [2.73, 9.036, 6.418], [5.788, 7.753, 4.3]], "O": [[6.65, 1.411, 4.523], [9.021, 7.873, 2.392], [5.657, 0.878, 6.821], [4.757, 5.339, 1.615], [2.374, 4.548, 0.245], [4.723, 8.035, 1.524], [2.849, 2.177, 6.1], [0.054, 9.61, 10.299], [4.177, 2.916, 0.946], [0.077, 10.495, 2.045], [7.102, 7.06, 5.297], [6.257, 3.187, 2.525], [8.102, 4.909, 9.261], [8.636, 5.255, 6.632], [1.805, 7.585, 5.661], [5.297, 4.102, 9.527], [5.926, 9.993, 9.041], [9.084, 7.602, 10.212], [8.985, 9.636, 8.437], [1.33, 6.243, 9.054], [10.348, 1.671, 10.128], [9.553, 8.328, 6.238], [2.967, 3.193, 3.387], [2.823, 8.449, 10.391], [1.266, 1.325, 3.82], [9.578, 2.988, 7.986], [8.004, 4.669, 3.993], [9.916, 6.245, 4.41], [4.369, 9.276, 6.932], [2.263, 10.152, 5.162], [0.391, 1.039, 6.696], [7.975, 9.905, 0.23], [2.094, 0.422, 10.089], [3.987, 3.957, 7.168], [10.039, 3.136, 5.446], [0.397, 3.601, 2.523], [7.025, 9.428, 6.669], [10.564, 4.239, 10.322], [4.133, 1.882, 9.094], [7.771, 7.373, 7.911], [8.354, 10.253, 3.788], [6.246, 5.442, 7.348], [7.121, 3.258, 5.986], [4.993, 4.028, 4.397], [4.223, 7.151, 4.736], [8.449, 1.131, 6.497], [6.851, 2.551, 8.219], [6.54, 6.821, 2.872], [2.008, 8.743, 8.025], [0.26, 8.952, 3.936], [3.567, 6.593, 7.213], [4.056, 6.122, 9.546], [6.56, 6.774, 0.169], [2.647, 9.532, 2.237], [2.474, 5.092, 5.22], [1.891, 1.725, 1.388], [1.518, 2.984, 8.582], [8.936, 5.485, 1.656], [6.589, 0.484, 2.036], [5.838, 9.454, 3.987], [8.695, 2.579, 1.407], [0.708, 6.469, 0.929], [4.432, 10.498, 0.587], [6.335, 1.694, 10.539]], "Si": [[5.664, 6.719, 1.475], [5.674, 2.54, 9.301], [6.933, 1.651, 6.206], [9.128, 9.273, 9.989], [9.798, 2.03, 6.593], [1.591, 2.576, 2.757], [0.066, 2.929, 9.25], [3.06, 6.496, 5.631], [5.685, 10.01, 7.454], [3.617, 9.109, 1.054], [8.406, 8.814, 7.201], [6.826, 0.003, 3.59], [7.386, 6.314, 6.664], [1.162, 5.444, 10.426]]}}, "structure_relaxed_by_dft": {"cubic_cell_side_angstrom": 10.628, "positions_angstrom": {"Al": [[3.379, 1.431, 0.25], [0.069, 7.674, 5.099], [9.705, 3.904, 1.401], [3.514, 3.672, 5.296], [9.538, 9.478, 2.905], [7.084, 2.109, 1.467], [4.665, 5.284, 8.063], [9.389, 4.681, 5.081], [1.647, 1.083, 5.512], [6.679, 3.484, 4.235], [4.071, 4.641, 0.079], [0.602, 0.649, 0.548], [8.317, 6.273, 3.205], [4.545, 3.687, 2.571], [9.734, 6.949, 1.113], [7.833, 3.975, 7.791], [7.753, 6.49, 9.593], [1.655, 9.484, 9.513], [6.256, 10.487, 0.088], [3.025, 2.648, 7.817], [1.455, 10.116, 3.349], [2.794, 7.163, 8.803], [2.724, 9.013, 6.402], [5.781, 7.747, 4.29]], "O": [[6.631, 1.433, 4.537], [9.004, 7.873, 2.396], [5.619, 0.874, 6.811], [4.75, 5.331, 1.611], [2.369, 4.536, 0.247], [4.715, 8.021, 1.523], [2.839, 2.171, 6.092], [0.055, 9.588, 10.293], [4.175, 2.909, 0.941], [0.068, 10.49, 2.044], [7.098, 7.06, 5.28], [6.258, 3.193, 2.517], [8.087, 4.882, 9.241], [8.634, 5.249, 6.611], [1.802, 7.564, 5.648], [5.292, 4.088, 9.502], [5.911, 9.97, 9.035], [9.066, 7.589, 10.2], [8.962, 9.636, 8.432], [1.328, 6.222, 9.021], [10.321, 1.658, 10.097], [9.549, 8.314, 6.237], [2.969, 3.19, 3.376], [2.819, 8.43, 10.368], [1.263, 1.327, 3.811], [9.556, 2.983, 7.963], [8.001, 4.657, 3.984], [9.905, 6.24, 4.397], [4.362, 9.237, 6.921], [2.266, 10.131, 5.146], [0.39, 1.016, 6.69], [7.956, 9.891, 0.248], [2.091, 0.419, 10.067], [3.993, 3.944, 7.156], [10.035, 3.119, 5.429], [0.395, 3.612, 2.522], [7.012, 9.415, 6.659], [10.539, 4.234, 10.31], [4.118, 1.872, 9.075], [7.763, 7.363, 7.904], [8.334, 10.256, 3.801], [6.243, 5.433, 7.331], [7.127, 3.275, 5.991], [4.994, 4.017, 4.397], [4.221, 7.124, 4.716], [8.428, 1.122, 6.491], [6.834, 2.523, 8.178], [6.536, 6.817, 2.866], [2.008, 8.726, 8.008], [0.251, 8.951, 3.941], [3.565, 6.573, 7.194], [4.047, 6.106, 9.531], [6.55, 6.758, 0.159], [2.632, 9.519, 2.23], [2.462, 5.062, 5.217], [1.887, 1.727, 1.38], [1.508, 2.99, 8.563], [8.925, 5.485, 1.653], [6.565, 0.495, 2.044], [5.816, 9.45, 3.992], [8.689, 2.566, 1.398], [0.717, 6.476, 0.923], [4.424, 10.483, 0.589], [6.334, 1.686, 10.514]], "Si": [[5.658, 6.707, 1.47], [5.663, 2.523, 9.277], [6.91, 1.669, 6.242], [9.109, 9.259, 9.981], [9.781, 2.014, 6.578], [1.587, 2.579, 2.751], [0.052, 2.927, 9.23], [3.055, 6.47, 5.612], [5.67, 9.987, 7.445], [3.607, 9.093, 1.051], [8.398, 8.806, 7.194], [6.803, 0.023, 3.603], [7.385, 6.309, 6.647], [1.159, 5.436, 10.405]]}}, "run_times": ["melt and quench on the learned potential PET-MAD-S 1.6 (with VASP's single points, to correct its pressure), 6 runs (102 atoms): 2,758 to 7,194 s each on 4 vCPUs (AMD EPYC, Intel Xeon).", "r²SCAN+rVV10 relaxation in VASP, 6 runs (102 atoms): 183 to 449 s each on 16 vCPUs (AMD EPYC, Intel Xeon).", "r²SCAN response to a field in VASP, 4 runs (102 atoms): 922 to 1,826 s each on 16 vCPUs (AMD EPYC).", "r²SCAN+rVV10 force constants in VASP, 4 runs (102 atoms): 426 to 486 s each on 16 vCPUs (AMD EPYC, Intel Xeon).", "r²SCAN+rVV10 elastic constants in VASP, 6 runs (102 atoms): 752 to 1,011 s each on 16 vCPUs (AMD EPYC).", "HSE06 levels in VASP, 4 runs (102 atoms): 116 to 125 s each on 16 vCPUs (AMD EPYC).", "r²SCAN optical spectrum in VASP, 4 runs (102 atoms): 314 to 510 s each on 16 vCPUs (AMD EPYC, Intel Xeon)."]}